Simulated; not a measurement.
{"formula": "Pd2CrO6", "space_group": "P-1", "property": "refractive index and optical absorption", "method": {"name": "r²SCAN+rVV10 by independent particles, moved to HSE06's gap, without excitons, local fields, phonons or spin–orbit coupling", "program": "dft", "known_error": "We have no test on magnets, and in our tests on 54 other crystals with direct gaps over 1.2 eV, it missed the refractive index measured below the gap by 3% on average."}, "notes": ["HSE06 can hold up moments and open a false gap in a compound that is really a metal, as many with one d electron or a mixed valence are.", "The onsets share the error of HSE06's gap. In our tests on 44 magnetic insulators of 3d metals, HSE06 missed the measured gap, mostly an edge of absorption, by 0.7 eV on average, and was usually too wide.", "Coordinates of k are in the reciprocal axes of the conventional cell.", "The remaining notes are on the crystal's structure and ground state.", "The crystal's structure is within 0.1 Å of space group C2/m.", "Without a U, the gap in r²SCAN+rVV10 of a compound with moments on an open d shell can be several times too narrow.", "r²SCAN+rVV10 can choose the wrong magnetic order, or give one to a crystal that really has none."], "caution": "Some of these results are doubtful; see the notes after them.", "structure": {"cell": {"a": 2.981, "b": 5.527, "c": 6.3, "alpha": 95.58, "beta": 103.65, "gamma": 90.69}, "sites": [["Pd", "2i", 0.3386, 0.669, 0.6703], ["Cr", "1a", 0, 0, 0], ["O", "2i", 0.1475, 0.0892, 0.3124], ["O", "2i", 0.1744, 0.5736, 0.3447], ["O", "2i", 0.5022, 0.778, 0.9926]], "relaxed_in": "r²SCAN+rVV10", "starting_structure": "a calculated one from the Alexandria database"}, "values": {"refractive_index_at_long_wavelengths": 2.89, "electronic_permittivity": 8.38, "refractive_index_at_589_nm": 3.83, "refractive_index_at_589_nm_by_polarisation": {"at 43° from b": 2.4, "at 47° from b": 3.42, "at 5° from a": 5.14}, "birefringence_at_long_wavelengths": 1.068, "birefringence_at_589_nm": 2.746, "abbe_number": null, "onset_of_direct_absorption_at_1_per_μm_eV": 2.19, "onset_above_band_gap_eV": 0.66, "onset_of_direct_absorption_at_10_per_μm_eV": 2.2, "direct_absorption_at_589_nm_per_μm": 0, "efficiency_of_an_ideal_solar_cell_0.5_μm_thick_by_direct_absorption_percent": 12.1}, "ground_state": {"method": "r²SCAN+rVV10", "program": "dft", "energy_above_hull_meV_per_atom": 127, "magnetic_order": "ferromagnetic", "kind_of_order_is_decided_in_this_method": false}, "notes_on_the_results": {"notes": ["Every transition is moved up by 1.81 eV, which makes the least direct gap 2.19 eV, as in HSE06. The band gap in HSE06 is 1.53 eV, and without phonons nothing is absorbed between the two.", "The transition across r²SCAN+rVV10's least direct gap, at a point near k = (0.32, −0.35, 0), is weak: its Kane energy 2|p|²/m is 0.18 eV, as a mean over polarisations. No transition at that point up to 3.0 eV higher has a mean Kane energy of 1 eV. But absorption is strong just above that gap, so the transition across the least direct gap doesn't describe the edge.", "Some polarisation reaches 1 per μm at 2.19 eV, and at 2.41 eV all of them do, a spread of 0.22 eV. The first polarisation lies at 6° from a and the last at 43° from b, 89° apart.", "Up to 9 eV, the mean ε₂, smoothed, has peaks of 10 at 2.3 eV and 12 at 5.1 eV.", "The mean index doesn't rise from 656 nm to 486, where it is 3.37 and 2.55, so it has no Abbe number.", "Sunlight (AM1.5G) offers 27.9 mA/cm² above the band gap of 1.53 eV, of which a film 500 nm thick on a mirror, with no reflection at its front, absorbs 10.8 by direct transitions. With only the radiative loss of a perfect absorber with that gap, a film's efficiency would be 12.1%. With so indirect a gap a real film also absorbs with a phonon's help, as silicon does, and could be far more efficient. That is as uncertain as the absorption near the edge.", "The shift exceeds the gap that it corrects, so the strength of the absorption near the edge is uncertain. Where that absorption is strong, the index is uncertain too, even at long wavelengths. In a magnet one shift for all transitions is crude, and those within an ion's own shell, which colour many such crystals, are missing. Local fields would lower the index and the absorption most for light polarised perpendicular to its layers. In our tests on four layered semiconductors, that index less the one within the layers was 0.2 to 0.6 too high, so a large birefringence may be half the real one, and a small one many times too small or of the wrong sign.", "The remaining notes are on the crystal's structure and ground state.", "The magnetic order is undecided, since the lowest states are too close to rank with confidence.", "The gap depends on the order: in r²SCAN+rVV10 and on the same k-points, another state, with opposed spins and no net moment, has a gap that is 0.10 eV wider."]}, "run_times": {"this_property": ["HSE06 single point with band energies (9 atoms, 72 k-points, bands at 12 k-points, spin-polarised): 47 s on 16 vCPUs (AMD EPYC).", "r²SCAN+rVV10 single point with independent-particle optics, 2 runs (9 atoms, 390 k-points, spin-polarised): 52 s (1 k-point for the optics, 26 empty bands) and 3.6 min (40 empty bands) on 16 vCPUs (AMD EPYC).", "Together these used 83 vCPU-minutes."]}}